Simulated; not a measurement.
{"formula": "Mo5Rh4Pd", "space_group": "P4/mmm", "property": "relaxed structure and formation energy", "method": {"name": "r²SCAN", "program": "dft", "known_error": "On alloys and other crystals with few anions or none in our tests, it missed measured formation enthalpies by 0.05 eV per atom and volumes by 1.5% on average. Its competing phases and elements may have used any of our builds. Put on one zero, their energies agreed within 0.13 meV per atom in nine of ten, but about one magnetic run in fifty ended in another state."}, "notes": ["A learned potential took the relaxation's first steps, and DFT finished it. No distortion of lower symmetry was looked for, except any that an order of spins or orbitals brings, so the crystal may be unstable against one.", "The hull is built from a list of measured and predicted phases of these elements, in the same method. Most of those were relaxed by a learned potential and then loosely by DFT, which in a few left the potential's cell as it was.", "In our tests the cohesive energies of 22 transition metals missed by 0.4 eV per atom on average, and a compound carries its elements' errors in proportion.", "The states at the Fermi level are averaged over about 0.1 eV.", "A label such as Mo1 counts that element's sites, in the structure's order.", "The formation energy is relative to bcc Mo, fcc Rh and fcc Pd (ferromagnetic in r²SCAN, unlike the real metal; the moments lower that metal by about 10 meV per Pd atom).", "Our list of phases has no other structure of this formula, so none was compared."], "values": {"formation_energy_eV_per_atom": -0.137, "energy_above_hull_meV_per_atom": 28, "cohesive_energy_eV_per_atom": 5.54, "band_gap_eV": 0.0, "states_at_fermi_level_per_eV_per_atom": 0.58, "unenhanced_sommerfeld_coefficient_mJ_per_K2_per_mol_of_atoms": 1.38, "density_g_per_cm3": 11.36, "volume_Å3_per_atom": 14.59, "magnetic_order": "none", "dimensions_of_bonding": 3, "is_polar": false, "nearest_neighbours_Å": {"Mo–Mo": 2.72, "Mo–Rh": 2.72, "Pd–Pd": 2.72, "Rh–Rh": 2.72}, "neighbours": {"Mo1": "4 Mo at 2.72 Å and 8 Rh at 2.75 Å [cuboctahedron]", "Mo2": "4 Mo at 2.72 Å and 8 Rh (4 at 2.73 and 4 at 2.76 Å) [cuboctahedron]", "Mo3": "4 Rh at 2.72 Å, 4 Mo at 2.72 Å and 4 Pd at 2.82 Å [cuboctahedron]", "Rh1": "4 Rh at 2.72 Å and 8 Mo (4 at 2.73 and 4 at 2.75 Å) [cuboctahedron]", "Rh2": "8 Mo (4 at 2.72 and 4 at 2.76 Å) and 4 Rh at 2.72 Å [cuboctahedron]", "Pd": "4 Pd at 2.72 Å and 8 Mo at 2.82 Å [cuboctahedron]"}, "shortest_distances_of_other_pairs_Å": {"Rh–Pd": 3.98}, "lowest_mixture_of_other_formulas": [{"formula": "MoRh2", "space_group": "Pnma", "share_of_atoms": 0.6, "formation_energy_eV_per_atom": -0.256, "structure_is_from": "Alexandria"}, {"formula": "Mo", "share_of_atoms": 0.25}, {"formula": "MoPd2", "space_group": "Immm", "share_of_atoms": 0.15, "formation_energy_eV_per_atom": -0.079, "structure_is_from": "the Materials Project"}], "energy_above_that_mixture_meV_per_atom": 28}, "structure": {"cell": {"a": 2.72, "c": 19.715}, "sites": [["Mo", "1a", 0, 0, 0], ["Mo", "2g", 0, 0, 0.1977], ["Mo", "2g", 0, 0, 0.3953], ["Rh", "2h", 0.5, 0.5, 0.0994], ["Rh", "2h", 0.5, 0.5, 0.2979], ["Pd", "1d", 0.5, 0.5, 0.5]], "relaxed_in": "r²SCAN", "before_relaxation": {"source": "a calculated one from the Alexandria database", "space_group": "P4/mmm", "cell": {"a": 2.744, "c": 19.858}, "sites": [["Mo", "1a", 0, 0, 0], ["Mo", "2g", 0, 0, 0.1981], ["Mo", "2g", 0, 0, 0.3956], ["Rh", "2h", 0.5, 0.5, 0.0995], ["Rh", "2h", 0.5, 0.5, 0.2982], ["Pd", "1d", 0.5, 0.5, 0.5]]}}, "notes_on_the_results": {"notes": ["No lower state came from starting with parallel spins."]}, "run_times": {"relaxation_and_ground_state": ["The learned potential PET-MAD, first guess at the structure, which DFT may not use (10 atoms): 10 s on 4 vCPUs (AMD EPYC).", "r²SCAN single point, 5 runs (10 atoms): from 13 s (72 k-points, spin-polarised) to 18 s (242 k-points, spin-polarised, light settings) on 4 vCPUs, summing to 78 s.", "r²SCAN relaxation (10 atoms, 256 k-points, 5 steps): 20 s on 4 vCPUs (AMD EPYC).", "r²SCAN relaxation (10 atoms, 676 k-points, 4 steps): 6 s on 16 vCPUs (AMD EPYC).", "r²SCAN single point with band energies (10 atoms, 288 k-points, bands at 177 k-points): 6 s on 16 vCPUs (AMD EPYC).", "Together these used 10 vCPU-minutes."]}}